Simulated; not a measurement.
{"formula": "K2Cu2MnBr6", "space_group": "C2/m", "property": "relaxed structure and formation energy", "method": {"name": "r²SCAN+U+rVV10 (U = 1.7 eV on Mn)", "program": "dft", "known_error": "On oxides and halides with a U in our tests, it missed measured formation enthalpies by 0.03 eV per atom and volumes by 2% on average. Its competing phases and elements may have used any of our builds. Put on one zero, their energies agreed within 0.13 meV per atom in nine of ten, but about one magnetic run in fifty ended in another state."}, "notes": ["A learned potential took the relaxation's first steps, and DFT finished it. No distortion of lower symmetry was looked for, except any that an order of spins or orbitals brings, so the crystal may be unstable against one.", "The hull is built from a list of measured and predicted phases of these elements, in the same method. Most of those were relaxed by a learned potential and then loosely by DFT, which in a few left the potential's cell as it was.", "The energies of the metals with a U, and of O₂, F₂ and Cl₂, each have a shift that is fitted to measured formation enthalpies.", "A label such as Br1 counts that element's sites, in the structure's order.", "The formation energy is relative to bcc K, fcc Cu, Mn's fitted energy and solid Br₂.", "Our list of phases has no other structure of this formula, so none was compared.", "r²SCAN binds monovalent Cu in halides too weakly against divalent Cu and the metal, by 0.3 to 0.5 eV for each Cu atom in our tests against measurement. So it makes the real CuCl, CuBr and CuI unstable, and halides with less Cu too stable.", "Its gap is called direct or indirect in the zone of the magnetic cell, which is twice as large as the crystal's primitive cell and folds its bands.", "In our tests on five chlorides and bromides, the gap in r²SCAN with a U was up to 1.5 eV too narrow.", "r²SCAN+U+rVV10 can choose the wrong magnetic order, or give one to a crystal that really has none."], "values": {"formation_energy_eV_per_atom": -1.136, "energy_above_hull_meV_per_atom": 67, "band_gap_eV": 1.87, "gap_is_direct": true, "least_direct_gap_eV": 1.87, "density_g_per_cm3": 3.94, "volume_Å3_per_atom": 28.31, "magnetic_order": "antiferromagnetic", "kind_of_order_is_decided_in_this_method": true, "net_moment_μB_per_formula_unit": 0.0, "dimensions_of_bonding": 3, "is_polar": false, "nearest_neighbours_Å": {"Cu–Br": 2.35, "Mn–Br": 2.68, "K–Br": 3.23}, "neighbours": {"K": "7 Br (5 at 3.23 to 3.37 and 2 at 3.86 Å) and 1 Cu at 3.72 Å [3 more Br at 4.22 to 4.25 Å]", "Cu": "3 Br (1 at 2.35 and 2 at 2.37 Å) and 1 Cu at 2.59 Å [CuBr₃, with angles of 108 and 122°]", "Mn": "6 Br (4 at 2.68 and 2 at 2.72 Å) [MnBr₆ octahedron, angles 86 to 94°]", "Br1": "1 Cu at 2.35 Å, 1 Mn at 2.72 Å (Cu–Br–Mn 175°) and 3 K (1 at 3.23 and 2 at 3.86 Å)", "Br2": "1 Cu at 2.37 Å, 1 Mn at 2.68 Å (Cu–Br–Mn 131°) and 2 K at 3.29 and 3.37 Å"}, "lowest_mixture_of_other_formulas": [{"formula": "K4MnBr6", "space_group": "R-3c", "share_of_atoms": 0.333, "formation_energy_eV_per_atom": -1.795, "structure_is_from": "the Materials Project"}, {"formula": "Cu3Br4", "space_group": "P-43m", "share_of_atoms": 0.318, "formation_energy_eV_per_atom": -0.405, "structure_is_from": "OQMD"}, {"formula": "KMnBr3", "space_group": "Pnma", "share_of_atoms": 0.303, "formation_energy_eV_per_atom": -1.572, "structure_is_from": "the Materials Project"}, {"formula": "Cu", "share_of_atoms": 0.045}], "energy_above_that_mixture_meV_per_atom": 67}, "structure": {"cell": {"a": 13.151, "b": 7.478, "c": 7.472, "beta": 122.03}, "sites": [["K", "4i", 0.2403, 0, 0.712], ["Cu", "4i", 0.4466, 0, 0.296], ["Mn", "2a", 0, 0, 0], ["Br", "4i", 0.2375, 0, 0.1412], ["Br", "8j", 0.053, 0.2434, 0.2997]], "relaxed_in": "r²SCAN+U+rVV10 (U = 1.7 eV on Mn)", "before_relaxation": {"source": "a calculated one from the Alexandria database", "space_group": "C2/m", "cell": {"a": 13.209, "b": 7.604, "c": 7.69, "beta": 121.55}, "sites": [["K", "4i", 0.2337, 0, 0.7071], ["Cu", "4i", 0.4482, 0, 0.2917], ["Mn", "2a", 0, 0, 0], ["Br", "4i", 0.2374, 0, 0.1377], ["Br", "8j", 0.0506, 0.2408, 0.291]]}}, "notes_on_the_results": {"notes": ["Through its 3 Br, Cu shares corners with 3 Mn. Through its 6 Br, Mn shares corners with 6 Cu. That count leaves out K.", "Occupations of the d shells' natural orbitals, out of 1 for each spin, with U = 1.7 eV on Mn: Mn, majority 1.00 × 3, 0.99 × 2 and minority 0.11, 0.09, 0.03 × 3."]}, "run_times": {"relaxation_and_ground_state": ["The learned potential PET-OMat, first guess at the structure, which DFT may not use (11 atoms): 7 s on 4 vCPUs (AMD EPYC).", "r²SCAN+U+rVV10 single point, 6 runs (11 atoms, spin-polarised): from 17 s (3×3×3 k-mesh) to 23 s (3×3×3 k-mesh, light settings) on 4 vCPUs (Intel Xeon), summing to 1.9 min.", "r²SCAN+U+rVV10 single point, 8 runs (spin-polarised): from 9 s (11 atoms, 5×5×5 k-mesh) to 36 s (22 atoms, 64 k-points) on 16 vCPUs, summing to 2.1 min.", "r²SCAN+U+rVV10 relaxation (11 atoms, 3×3×3 k-mesh, spin-polarised, 6 steps): 14 s on 16 vCPUs (Intel Xeon).", "r²SCAN+U+rVV10 single point with band energies, 2 runs (22 atoms, 64 k-points, spin-polarised): 31 s (bands at 7 k-points) and 94 s (bands at 72 k-points) on 16 vCPUs (Intel Xeon).", "Together these used 79 vCPU-minutes."]}}